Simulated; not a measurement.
{"formula": "K2ZrTe3", "space_group": "P2_1/c", "property": "electric field gradients and quadrupole couplings", "method": {"name": "r²SCAN+rVV10", "program": "dft", "known_error": "In our tests on 74 crystals, 83 quadrupole couplings of various elements lay typically 10% from the measured ones, and within 25% four times in five, though small ones can be far off."}, "notes": ["The gradients are for atoms at rest. Vzz is the tensor's principal value of largest size. A coupling is the size of eQVzz/h, for the isotope's tabulated quadrupole moment Q (Stone, IAEA, INDC(NDS)-0833, 2021). A site's number counts its element's sites in the structure's order.", "Spin–orbit coupling is left out, which can move the gradients at and beside Te. In our tests it moved some heavy elements' by next to nothing, and Bi's in Bi₂Se₃ by over half."], "caution": "Some of these results are doubtful; see the notes after them.", "values": {"sites": {"K1": {"Vzz_1e21_V_per_m2": 2.24, "asymmetry": 0.36, "Vzz_axis": "at 80° to its shortest bond (to Te)", "isotope": "39K", "quadrupole_coupling_size_MHz": 3.27, "highest_NQR_line_MHz": 1.67}, "K2": {"Vzz_1e21_V_per_m2": 1.86, "asymmetry": 0.65, "Vzz_axis": "at 73° to its shortest bond (to Te)", "isotope": "39K", "quadrupole_coupling_size_MHz": 2.71, "highest_NQR_line_MHz": 1.45}, "Zr": {"Vzz_1e21_V_per_m2": -2.83, "asymmetry": 0.49, "isotope": "91Zr", "quadrupole_coupling_size_MHz": 12.1, "highest_NQR_line_MHz": 3.47}, "Te1": {"Vzz_1e21_V_per_m2": -16.6, "asymmetry": 0.63}, "Te2": {"Vzz_1e21_V_per_m2": -16.5, "asymmetry": 0.68}, "Te3": {"Vzz_1e21_V_per_m2": -11.2, "asymmetry": 0.88}}}, "structure": {"cell": {"a": 8.745, "b": 14.339, "c": 7.013, "beta": 103.71}, "sites": [["K", "4e", 0.1193, 0.1394, 0.0232], ["K", "4e", 0.3346, 0.0295, 0.6492], ["Zr", "4e", 0.2905, 0.7503, 0.3105], ["Te", "4e", 0.0656, 0.6525, 0.0124], ["Te", "4e", 0.2751, 0.5853, 0.5747], ["Te", "4e", 0.4572, 0.1895, 0.3507]], "relaxed_in": "r²SCAN+rVV10", "starting_structure": "a calculated one from the Materials Project"}, "ground_state": {"method": "r²SCAN+rVV10", "program": "dft", "energy_above_hull_meV_per_atom": 10, "magnetic_order": "none"}, "notes_on_the_results": {"notes": ["Where the asymmetry is near 1, Vzz's sign and axis say little.", "The remaining notes are on the crystal's structure and ground state.", "The crystal lies 10 meV per atom above another structure of this formula, one from OQMD in space group P2_1/m.", "The ground state's band edges weren't searched for again with spin–orbit coupling, so its gap with that may be too wide.", "In r²SCAN+rVV10, a gap as narrow as this crystal's is often half the real one, or less."]}, "run_times": {"this_property": ["r²SCAN+rVV10 single point with electric field gradients (24 atoms, 48 k-points): 25 s on 16 vCPUs (AMD EPYC)."]}}